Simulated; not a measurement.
{"formula": "EuCuSF", "space_group": "P4/nmm", "property": "lattice thermal conductivity", "of": {"temperature_K": 300}, "method": {"name": "the phonons' Boltzmann equation with three-phonon, four-phonon and isotope scattering but none by spins, and wave-like tunnelling between branches, on forces from r²SCAN", "program": "The DFT code, phono3py 4.13 and FourPhonon 1.3, with our own scripts for the force constants", "known_error": "In our tests near 300 K, some in PBEsol, crystals that were too anharmonic for this method or had imaginary modes came out at 0.3 to 4 times the measured value."}, "notes": ["The crystal is taken as perfectly ordered, and any mixing of its elements on one kind of site, as in a solid solution, would usually lower the conductivity, and greatly if their masses differ widely.", "The forces are those of the ferromagnetic state that was calculated, at 0 K. Heat that the spins carry is left out, and so is their scattering of phonons. That scattering would lower the lattice's part, above all where the spins are disordered. In our test at 300 K, MnF₂, MnO and MnTe, and NiO and Fe₂O₃ with a U, came out at 0.7 to 1.4 times their measured conductivities, but Cr₂O₃ at 3.4 times.", "Wavevectors q are in the reciprocal axes of the conventional cell.", "The remaining notes are on the crystal's structure and ground state.", "r²SCAN can make the volume of a compound of divalent Eu 5% too small.", "r²SCAN puts europium's filled 4f states too high, so the real gap may be much wider than r²SCAN's.", "r²SCAN can choose the wrong magnetic order, or give one to a crystal that really has none."], "caution": "Some of these results are doubtful; see the notes after them.", "values": {"conductivity_W_per_m_K": null}, "structure": {"origin_choice": 2, "cell": {"a": 3.897, "c": 8.602}, "sites": [["Eu", "2c", 0.25, 0.25, 0.3249], ["Cu", "2a", 0.75, 0.25, 0], ["S", "2c", 0.25, 0.25, 0.8359], ["F", "2b", 0.75, 0.25, 0.5]], "relaxed_in": "r²SCAN", "starting_structure": "a calculated one from the Materials Project"}, "ground_state": {"method": "r²SCAN", "program": "dft", "energy_above_hull_meV_per_atom": 61, "magnetic_order": "ferromagnetic", "kind_of_order_is_decided_in_this_method": false}, "notes_on_the_results": {"notes": ["The conductivity isn't settled, since at 300 K the calculated widths of its phonons are on average 9.5% of their frequencies, and we trust this perturbation theory only up to 8%. Without four-phonon scattering, whose calculated rates are unsure once they are so high, the mean width would be 4.3%. The fitted force constants give no imaginary phonon.", "The solution itself came to 1.69 W/(m K), as a mean over directions. That and the figures below may be far off, and count as no values. In our tests, crystals that were too anharmonic mostly came out at 0.4 to 0.9 times their measured conductivities, but CuI at 4 times. The force constants were fitted to the forces in 90 randomly displaced supercells, with Born charges found by perturbation theory with PBEsol+U, on the crystal as relaxed in that, with a U of 8.8 eV on Eu.", "By direction, the solution came to 1.93 W/(m K) in the plane of a and b, and 1.21 along c.", "The heat capacity is 2.37 MJ/(m³ K). In displacements as large as classical thermal motion's, the cubic forces are 25% of the harmonic ones. The strongest bonds set that figure, which says little of a loosely held atom. Over all the modes, most of which carry little heat, the phonons' widths are on average 9.5% of their frequencies, and would be 4.3% without four-phonon scattering. Four-phonon collisions make 29% of the scattering of those that carry the heat.", "Half of the heat is carried by phonons below 49 cm⁻¹, and nine tenths below 270, in a spectrum that reaches 382. Half is carried by free paths of over 8.6 nm, in modes that hold 1.4% of the heat capacity. Half is carried by phonons that are faster than 2.1 km/s, and half by those that live longer than 4.8 ps. These medians follow whichever modes still carry the heat, so more scattering can raise them.", "By frequency, in steps of 50 cm⁻¹ from zero, the shares of the heat are 51, 18, 7, 1, 7, 10 and 5%. By branch, counted from the lowest at each wavevector, the first 6 carry 18, 18, 26, 2, 2 and 0%, and the other 18 together 34%.", "These are the 8 modes with the largest shares of the heat on this mesh of 1,183 wavevectors, each with its number of equivalent wavevectors, its frequency, speed and lifetime, and their joint share: branch 3 at q = (1/13, 0, 0), ×4, 29 cm⁻¹, 4.3 km/s, 20 ps, 5.5%; branch 3 at q = (0, 0, 1/7), ×2, 22 cm⁻¹, 4.0 km/s, 48 ps, 4.4%; branch 3 at q = (1/13, 0, 1/7), ×8, 38 cm⁻¹, 4.2 km/s, 10 ps, 4.2%; branch 1 at q = (1/13, 0, 1/7), ×8, 19 cm⁻¹, 2.1 km/s, 26 ps, 2.7%; branch 3 at q = (1/13, 1/13, 1/7), ×8, 45 cm⁻¹, 3.9 km/s, 8.4 ps, 2.6%; branch 3 at q = (1/13, 1/13, 0), ×4, 38 cm⁻¹, 3.8 km/s, 14 ps, 2.6%; branch 2 at q = (1/13, 0, 0), ×4, 17 cm⁻¹, 2.5 km/s, 15 ps, 1.4%; branch 1 at q = (1/13, 1/13, 1/7), ×8, 23 cm⁻¹, 2.1 km/s, 14 ps, 1.3%. The modes nearest Γ also stand for the longer waves that the mesh misses, so their shares, and those of the lowest frequencies, depend on the mesh. The four-phonon rates are sampled at random, so the lifetime and share of a mode that is scattered mostly that way can be far off.", "It would be 67% higher without four-phonon scattering, the same with one isotope of each element, and 1% lower by relaxation times, which treat every collision as resisting the flow. The rise without four-phonon scattering is more than those collisions' share suggests, partly since it rests on modes with little other scattering, which are sampled coarsely. Tunnelling between modes gives 14% of it, or 0.23 W/(m K), which is left out of the shares of the heat above. Our own correction for the longest sound waves, which phono3py's mesh samples poorly, gives 10% of the conductivity. In grains of 100 nm, whose walls scatter every phonon, it is 1.43 W/(m K), or 85% as much. That includes 0.23 W/(m K) of tunnelling, which was calculated again with the walls' scattering added to the modes' widths. Of the heat in those grains, tunnelling aside, half is carried below 60 cm⁻¹ and nine tenths below 281, and the lowest three branches carry 55%. With tunnelling, the conductivity within such a grain is 1.67 W/(m K) along a, 1.67 along b and 0.94 along c. Tunnelling isn't calculated again for the mean values without four-phonon scattering and with one isotope of each element, but is held at 0.23 W/(m K).", "By the fitted force constants, the lowest optical mode at Γ is 67 cm⁻¹, moving the atoms mostly perpendicular to c, with 70% of its kinetic energy on Cu and 26% on Eu; and the lowest mode of the waves that double the cell, at Z, is 41 cm⁻¹, moving the atoms mostly perpendicular to c, with 80% of its kinetic energy on Eu. A mode can be low because its atoms are heavy, so these shares needn't show which atom is held most loosely.", "At 300 K its phonons are strongly damped. Heat then also shifts their frequencies, which is left out, and can change the value by a third or more.", "A separate calculation of its harmonic spectrum, by frozen waves, found no imaginary mode at its own wavevectors.", "The remaining notes are on the crystal's structure and ground state.", "Going by its formulas, the lowest mixture of competing phases holds more trivalent Eu than the crystal does. r²SCAN binds that ion too weakly, and so puts the crystal too low against that mixture.", "The magnetic order is undecided, since the lowest states are too close to rank with confidence.", "The gap depends on the order: in r²SCAN and on the same k-points, another state, with opposed spins and no net moment, has a gap that is 0.15 eV wider."]}, "run_times": {"this_property": ["Drawing of randomly displaced supercells: 2 s on 4 vCPUs (AMD EPYC).", "r²SCAN single point, 94 runs (spin-polarised): from 24 s (24 atoms, 45 k-points) to 2.0 min (40 atoms, 4×4×4 k-mesh) on 16 vCPUs (AMD EPYC), summing to 81 min.", "PBEsol+U single point, 2 runs (8 atoms, spin-polarised): 10 s (64 k-points) and 18 s (294 k-points) on 4 vCPUs (AMD EPYC).", "PBEsol+U relaxation (8 atoms, 64 k-points, spin-polarised, 6 steps): 15 s on 4 vCPUs (AMD EPYC).", "PBEsol+U single point with band energies, 2 runs (8 atoms, 294 k-points, spin-polarised): 11 s (bands at 3 k-points) and 20 s (bands at 63 k-points) on 4 vCPUs (AMD EPYC).", "PBEsol+U DFPT permittivity and Born charges with their ground state (8 atoms, 192 k-points, further k-points of its own for the field's response, spin-polarised): 35 s on 16 vCPUs (AMD EPYC).", "phono3py and FourPhonon, phonon Boltzmann transport with three-phonon scattering and randomly sampled four-phonon processes, after a fit of force constants to given forces (8 atoms, 1,183 three-phonon q-points): 2.7 min on 16 vCPUs (AMD EPYC).", "Together these used 23 vCPU-hours."]}}